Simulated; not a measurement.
{"formula": "LaCuTa2O7Br", "space_group": "P4/mmm", "property": "magnetic ground state among collinear orders", "method": {"name": "r²SCAN", "program": "dft", "known_error": "On insulators without a U in our tests, it told rightly whether a magnet has a net moment or is an antiferromagnet in 124 of 135, missed measured ordered moments by 0.4 μB on average, and gave an order to 9 of 22 that really have none. Its competing phases and elements may have used any of our builds. Put on one zero, their energies agreed within 0.13 meV per atom in nine of ten, but about one magnetic run in fifty ended in another state."}, "notes": ["The moments are spins alone, and a site's is that within a sphere whose radius is about 0.4 of its atom's shortest bond.", "A label such as O2 counts that element's sites, in the structure's order.", "The values with spin–orbit coupling rest on a further run, with no atom moved and the spins started along c. All the others leave it out."], "caution": "Some of these results are doubtful; see the notes after them.", "values": {"magnetic_order": "antiferromagnetic", "kind_of_order_is_decided_in_this_method": true, "net_moment_μB_per_formula_unit": 0.0, "site_moments_μB": {"Cu": [0.56, -0.56], "O2": [0.05, -0.05]}, "with_spin_orbit": {"sizes_of_spin_moments_μB": {"Cu": 0.55}}, "without_it_on_the_same_k_points": {"sizes_of_spin_moments_μB": {"Cu": 0.56}}, "list_of_orders": [{"order": "the ground state's order (spins opposed in half of the Cu–Cu pairs at 3.89 Å, all at 5.50 Å and all at 11.73 Å)", "energy_meV_per_magnetic_atom": -15.5}, {"order": "spins opposed in half of the Cu–Cu pairs at 3.89 Å, all at 5.50 Å and none at 11.73 Å", "energy_meV_per_magnetic_atom": -14.5}, {"order": "spins opposed in none of the Cu–Cu pairs at 3.89 Å, none at 5.50 Å and all at 11.73 Å", "energy_meV_per_magnetic_atom": -0.9}, {"order": "parallel spins", "energy_meV_per_magnetic_atom": 0}]}, "structure": {"cell": {"a": 3.894, "c": 11.702}, "sites": [["La", "1a", 0, 0, 0], ["Cu", "1d", 0.5, 0.5, 0.5], ["Ta", "2h", 0.5, 0.5, 0.1912], ["O", "1c", 0.5, 0.5, 0], ["O", "2h", 0.5, 0.5, 0.3435], ["O", "4i", 0, 0.5, 0.1552], ["Br", "1b", 0, 0, 0.5]], "relaxed_in": "r²SCAN", "starting_structure": "a calculated one from the Materials Project"}, "ground_state": {"method": "r²SCAN", "program": "dft", "energy_above_hull_meV_per_atom": 44}, "notes_on_the_results": {"notes": ["By their coarse meshes of k-points, the list's energies can be several meV off.", "Spins are opposed in half of the Cu–Cu pairs at 3.89 Å and in all at 5.51 Å. The spins form alternating (101) layers, 3.7 Å apart. The pairs that Br bridges at over 140° are Cu–Br–Cu at 5.51 Å (180°), all opposed.", "This is the lowest state found from 12 collinear starts. The list's distances and energies, per Cu, are from rougher runs with fewer k-points, on the structure relaxed from parallel spins. With the two compared states relaxed and with the full k-points, this state lies 12.8 meV per Cu below parallel spins. The list leaves out further states, from +7.9 up. In the list, the states at −0.9 and 0 are metals.", "Without a U, the gap in r²SCAN of a compound with moments on an open d shell can be several times too narrow."]}}